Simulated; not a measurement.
{"formula": "Rb3CuCd2F9", "space_group": "C2/m", "property": "relaxed structure and formation energy", "method": {"name": "r²SCAN+U (U = 3 eV on Cu)", "program": "dft", "known_error": "On oxides, oxysalts and halides of mono- and divalent Cu in our tests, each left out of the fit of its elements' energies, it missed measured formation enthalpies by 0.02 eV per atom on average. Its competing phases and elements may have used any of our builds. Put on one zero, their energies agreed within 0.13 meV per atom in nine of ten, but about one magnetic run in fifty ended in another state."}, "notes": ["A learned potential took the relaxation's first steps, and DFT finished it. No distortion of lower symmetry was looked for, except any that an order of spins or orbitals brings, so the crystal may be unstable against one.", "The hull is built from a list of measured and predicted phases of these elements, in the same method. Most of those were relaxed by a learned potential and then loosely by DFT, which in a few left the potential's cell as it was.", "The energies of the metals with a U, and of O₂, F₂ and Cl₂, each have a shift that is fitted to measured formation enthalpies.", "A label such as Rb1 counts that element's sites, in the structure's order.", "The formation energy is relative to bcc Rb, Cu's fitted energy, hcp Cd and F₂'s fitted energy.", "Our list of phases has no other structure of this formula, so none was compared.", "Its gap is called direct or indirect in the zone of the magnetic cell, which is twice as large as the crystal's primitive cell and folds its bands.", "In our tests on five chlorides and bromides, the gap in r²SCAN with a U was up to 1.5 eV too narrow. We have tested no fluoride, whose gap may be several eV too narrow.", "r²SCAN+U can choose the wrong magnetic order, or give one to a crystal that really has none.", "With a U, an order of the d orbitals can distort a crystal far more than it really does."], "caution": "Some of these results are doubtful; see the notes after them.", "values": {"formation_energy_eV_per_atom": -2.611, "energy_above_hull_meV_per_atom": 7, "band_gap_eV": 2.53, "gap_is_direct": true, "least_direct_gap_eV": 2.53, "density_g_per_cm3": 4.98, "volume_Å3_per_atom": 15.92, "magnetic_order": "antiferromagnetic", "kind_of_order_is_decided_in_this_method": true, "net_moment_μB_per_formula_unit": 0.0, "dimensions_of_bonding": 3, "is_polar": false, "nearest_neighbours_Å": {"Cu–F": 1.9, "Cd–F": 2.2, "Rb–F": 2.96}, "neighbours": {"Rb1 and Rb2": "12 F at 2.96 to 3.19 Å [RbF₁₂ cuboctahedron]", "Cu": "6 F (2 at 1.90 and 4 at 2.10 Å) [CuF₆ octahedron, uneven bonds]", "Cd": "6 F (3 at 2.20, 2 at 2.21 and 1 at 2.26 Å) [CdF₆ octahedron]", "F1 and F2": "2 Cd at 2.20 to 2.21 Å (180° apart) and 4 Rb at 3.03 to 3.06 Å", "F3 and F4": "1 Cu at 1.90 to 2.10 Å, 1 Cd at 2.20 to 2.26 Å (Cu–F–Cd 174 to 177°) and 4 Rb at 2.96 to 3.19 Å"}, "shortest_distances_of_other_pairs_Å": {"Rb–Cd": 3.65, "Rb–Cu": 3.71}, "lowest_mixture_of_other_formulas": [{"formula": "RbCdF3", "space_group": "Pm-3m", "share_of_atoms": 0.667, "formation_energy_eV_per_atom": -2.724, "structure_is_from": "the Materials Project"}, {"formula": "RbCuF3", "space_group": "I4/mcm", "share_of_atoms": 0.333, "formation_energy_eV_per_atom": -2.406, "structure_is_from": "the Materials Project"}], "energy_above_that_mixture_meV_per_atom": 7}, "structure": {"cell": {"a": 10.458, "b": 6.125, "c": 7.459, "beta": 91.36}, "sites": [["Rb", "2a", 0, 0, 0], ["Rb", "4i", 0.3367, 0, 0.3326], ["Cu", "2c", 0, 0, 0.5], ["Cd", "4i", 0.3301, 0, 0.821], ["F", "2b", 0, 0.5, 0], ["F", "4e", 0.25, 0.25, 0], ["F", "4i", 0.145, 0, 0.6594], ["F", "8j", 0.0872, 0.2422, 0.3461]], "relaxed_in": "r²SCAN+U (U = 3 eV on Cu)", "before_relaxation": {"source": "a calculated one from the Alexandria database", "space_group": "P-3m1", "cell": {"a": 6.181, "c": 7.593}, "sites": [["Rb", "1a", 0, 0, 0], ["Rb", "2d", "1/3", "2/3", 0.3339], ["Cu", "1b", 0, 0, 0.5], ["Cd", "2d", "1/3", "2/3", 0.8212], ["F", "3e", 0.5, 0, 0], ["F", "6i", 0.1585, 0.8415, 0.655]]}}, "notes_on_the_results": {"notes": ["The crystal's relaxation began in space group P-3m1 with 15 atoms in the primitive cell, and didn't keep that symmetry.", "Through its 6 F, Cu shares corners with 6 Cd. Through its 6 F, Cd shares corners with 3 Cu and 3 Cd (Cd–F–Cd 180°). That count leaves out Rb.", "Occupations of the d shells' natural orbitals, out of 1 for each spin, with U = 3 eV on Cu: Cu, majority 1.00 × 3, 0.99 × 2 and minority 1.00 × 3, 0.99, 0.19.", "The electrons with a U may settle in several states, and this is the lowest that a search found in this cell. The orbitals with a U have less symmetry than the starting structure, and the atoms were free to follow."]}, "run_times": {"relaxation_and_ground_state": ["The learned potential PET-MAD, first guess at the structure, which DFT may not use (15 atoms): 6 s on 4 vCPUs (AMD EPYC).", "r²SCAN+U single point (15 atoms, 36 k-points, spin-polarised): 23 s on 4 vCPUs (Intel Xeon).", "r²SCAN+U search for the lowest filling of the orbitals, 3 runs (spin-polarised, light settings): from 47 s (30 atoms, 8 k-points) to 97 s (15 atoms, 18 k-points) on 4 vCPUs (Intel Xeon), summing to 3.2 min.", "r²SCAN+U single point, 14 runs: from 12 s (15 atoms, 36 k-points, light settings) to 34 s (30 atoms, 12 k-points, spin-polarised, light settings) on 4 vCPUs (Intel Xeon), summing to 5.5 min.", "r²SCAN+U single point, 6 runs (30 atoms, spin-polarised): from 9 s (18 k-points, light settings) to 39 s (72 k-points) on 16 vCPUs (Intel Xeon), summing to 1.7 min.", "r²SCAN+U relaxation, 4 runs (15 atoms, spin-polarised): from 19 s (36 k-points, 6 steps) to 31 s (144 k-points, 2 steps) on 16 vCPUs (Intel Xeon), summing to 89 s.", "r²SCAN+U single point with band energies, 3 runs (30 atoms, 72 k-points, spin-polarised): from 31 s (bands at 20 k-points) to 60 s (bands at 38 k-points) on 16 vCPUs, summing to 2.4 min.", "Together these used 2.1 vCPU-hours."]}}